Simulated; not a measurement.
{"formula": "CsLi2ErI6", "space_group": "R-3", "property": "refractive index and optical absorption", "method": {"name": "r²SCAN+rVV10 by independent particles, moved to HSE06's gap, without excitons, local fields, phonons or spin–orbit coupling", "program": "our DFT code", "known_error": "We have no test with 4f electrons held in the core, and in our tests on 54 other crystals with direct gaps over 1.2 eV, it missed the refractive index measured below the gap by 3% on average."}, "notes": ["If p, d or f levels of I form a band edge, spin–orbit coupling mixes them, which can brighten a weak or forbidden transition, though not one that parity forbids. The 4f electrons of Er are held in the core, so every transition from or to them is missing, and the real crystal can absorb light below these onsets.", "The onsets rest on HSE06's gap, which is too narrow in such halides, and leave out excitons, which lower a real edge and so take back part of that error. In our tests on five, that gap lay from 1.5 eV under the measured edge of absorption to 0.3 above it.", "The remaining notes are on the crystal's structure and ground state.", "Er is calculated as trivalent, with its 4f electrons held in the core, so their moment and levels are left out. Its PAW file is pslibrary's, regenerated with an added f projector that was set by agreement with VASP.", "The gap in r²SCAN+rVV10 is usually too narrow, but the 4f levels that are left out, above all Pr's and Tb's, can really lie inside a wide gap, and make the real one narrower still.", "With spin–orbit coupling a gap in r²SCAN+rVV10 is usually too narrow, so it needn't be nearer the real one than the gap without.", "The ground state's values with spin–orbit coupling are our DFT code's without it, plus the changes that VASP finds in r²SCAN, since our DFT code can't add it with our PAW files that hold 4f electrons in the core."], "caution": "Some of these results are doubtful; see the notes after them.", "structure": {"cell": {"a": 7.426, "c": 27.333}, "sites": [["Cs", "3a", 0, 0, 0], ["Li", "6c", 0, 0, 0.1671], ["Er", "3b", 0, 0, 0.5], ["I", "18f", -0.0014, 0.3379, 0.1045]], "relaxed_in": "r²SCAN+rVV10", "starting_structure": "a calculated one from the Alexandria database"}, "values": {"refractive_index_at_long_wavelengths": 1.85, "electronic_permittivity": 3.42, "refractive_index_at_589_nm": 1.9, "refractive_index_at_589_nm_by_polarisation": {"across c": 1.91, "along c": 1.89}, "birefringence_at_long_wavelengths": 0.014, "birefringence_at_589_nm": 0.019, "abbe_number": 22, "onset_of_direct_absorption_at_1_per_μm_eV": 4.64, "onset_above_band_gap_eV": 0.24, "onset_of_direct_absorption_at_10_per_μm_eV": 4.75, "direct_absorption_at_589_nm_per_μm": 0, "efficiency_of_an_ideal_solar_cell_0.5_μm_thick_by_direct_absorption_percent": 0.0}, "ground_state": {"method": "r²SCAN+rVV10", "program": "our DFT code", "energy_above_hull_meV_per_atom": 30, "magnetic_order_without_4f_moments": "none"}, "notes_on_the_results": {"notes": ["Every transition is moved up by 0.61 eV, which makes the least direct gap 4.59 eV, as in HSE06. The band gap in HSE06 is 4.41 eV, and without phonons nothing is absorbed between the two.", "The transition across r²SCAN+rVV10's least direct gap, at Γ, is weak: its Kane energy 2|p|²/m is 0.31 eV, as a mean over polarisations (0.47 across c and 0.00 along c). That is summed over the 2 transitions within about 0.03 eV of the lowest. The first transition at that point whose mean Kane energy is 1 eV or more lies 0.23 eV higher.", "The polarisations' onsets lie close together: their spread, from where one reaches 1 per μm to where all do, is 0.07 eV.", "Up to 12 eV, the mean ε₂, smoothed by 0.1 eV, has peaks of 4.4 at 5.4 eV and 6.2 at 7.8 eV.", "Spin–orbit coupling, which is left out, narrows the least direct gap by an estimated 0.39 eV, and may move the onsets by as much.", "The remaining notes are on the crystal's structure and ground state.", "The ground state's band edges weren't searched for again with spin–orbit coupling, so its gap with that may be too wide."]}, "run_times": {"this_property": ["Our DFT code, HSE06 single point with band energies (10 atoms, 16 k-points, bands at 3 k-points): 43 s on 16 vCPUs (AMD EPYC).", "Our DFT code, r²SCAN+rVV10 single point with independent-particle optics (10 atoms, 49 k-points, 141 bands, k·p interpolation between the k-points): 2.0 min on 4 vCPUs (Intel Xeon).", "Our DFT code, r²SCAN+rVV10 single point with independent-particle optics (10 atoms, 49 k-points, 1 k-point for the optics, 38 empty bands): 76 s on 4 vCPUs (Intel Xeon).", "Together these used 24 vCPU-minutes."]}}